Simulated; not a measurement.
{"formula": "CaO", "space_group": "Fm-3m", "property": "point defect", "of": {"defect": "interstitial Li"}, "method": {"name": "r²SCAN supercell at one k-point, searched from several starting structures in PBEsol, corrected for its size, and set against HSE06's band edges", "program": "VASP 6.6.1, with our DFT code for the band edges and the permittivity, and pydefect 0.10.1 for the correction", "known_error": "This sort of defect wasn't checked systematically, but donors' levels deeper than 0.1 eV were 0.4 eV from measured ones on average, and anion vacancies' 0.6 eV; formation energies were 0.5 eV off for Schottky and Frenkel pairs, nearly all in halides, and a like calculation of neutral oxygen vacancies was 0.8 eV off."}, "notes": ["Charges from +1 to −1 were calculated, in a supercell of 54 atoms whose images lie 10.2 Å apart. There, at one mean-value k-point, away from Γ, VASP relaxed three defect structures with PBEsol, and then, with r²SCAN, the best at each charge that the defect held. A relaxation stops, often at its first step in the second functional, once it is predicted to gain under 4 meV more in the first or 8 meV in the second, and that gain is counted. One that runs out of steps may have up to 50 meV left. The size correction (after Kumagai and Oba) uses a static permittivity of 14.0.", "The remaining notes are on the crystal's structure and ground state.", "The gap in r²SCAN is typically 20 to 30% too narrow, by our tests."], "caution": "Some of these results are doubtful; see the notes after them.", "values": {"host_band_gap_eV": 5.31, "stable_charges": [1, 0], "transition_levels": [{"charges": "+1/0", "above_valence_band_eV": 5.27, "below_conduction_band_eV": 0.04, "kind": "shallow donor"}], "formation_energy_with_fermi_level_at_valence_band_top_eV": {"+1": -1.86, "0": 3.41}, "formation_energy_with_fermi_level_in_mid_gap_eV": 0.79, "growth_for_these_energies": {"favours_the_defect": "most", "chemical_potentials_from_elements_at_0_K_eV": {"Li": 0.0}, "in_equilibrium_with": ["elemental Li"]}}, "structure": {"cell": {"a": 4.795}, "sites": [["Ca", "4a", 0, 0, 0], ["O", "4b", 0.5, 0.5, 0.5]], "relaxed_in": "r²SCAN", "starting_structure": "a measured one from the Crystallography Open Database"}, "ground_state": {"method": "r²SCAN", "program": "our DFT code", "energy_above_hull_meV_per_atom": 0, "magnetic_order": "none"}, "notes_on_the_results": {"notes": ["Aligned by the mean electrostatic potential, HSE06's valence-band top lies 0.72 eV below r²SCAN's, and its conduction-band bottom 0.40 eV above r²SCAN's, whose gap is 4.19 eV with the supercell's settings. Unless it is said below, a deep level stays put while those edges move, so its depth changes by that edge's shift.", "The level (+1/0) is shallow: no deeper state of its electron was found by a search that began in PBEsol, and a hydrogen-like model with a calculated band mass of 0.56 free-electron masses binds it by roughly 0.039 eV.", "At a charge of +1, it has 4 O at 1.95 Å and 4 Ca at 2.29 Å.", "With the Fermi level less than 1.86 eV above the valence-band top its energy is below zero, so it would form until it had pushed the Fermi level back.", "Only the nearest neighbours are listed, so longer bonds may be left out. HSE06 often makes so wide a gap too narrow, by a few tenths of an eV or, in the widest, by over 2 eV, so levels may lie further from one edge or both than is given, and one just inside the true gap may be missed. The edges' error also passes into the formation energies of charged states, and of those with a shallow or localised carrier."]}, "run_times": {"this_property": ["Our DFT code, r²SCAN single point (2 atoms, 7×7×7 k-mesh): 4 s on 4 vCPUs (Intel Xeon).", "Our DFT code, HSE06 single point (2 atoms, 6×6×6 k-mesh): 2 s on 16 vCPUs (Intel Xeon).", "Our DFT code, r²SCAN single point with band energies (2 atoms, 9×9×9 k-mesh, bands at 4 k-points): 4 s on 4 vCPUs (Intel Xeon).", "Our DFT code, r²SCAN DFPT Γ-point phonons, permittivity and Born charges with their ground state (2 atoms, 7×7×7 k-mesh, 7×7×7 k-mesh for the density and further k-points of its own for the field's response): 7 s on 4 vCPUs (Intel Xeon).", "pydefect, finite-size charge corrections, 3 runs: 2 s each on 4 vCPUs (Intel Xeon), summing to 6 s.", "Its runs, timed or not, include those on the perfect crystal, and any on an element, but not those behind its hull of competing phases."]}}